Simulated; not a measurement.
{"formula": "PbS", "space_group": "Fm-3m", "property": "the gap's shift by zero-point motion and by warming, and its slope", "method": {"name": "the gap with temperature, starting from the crystal as relaxed in r²SCAN+rVV10", "program": "VASP 6.6.1; our DFT code; the learned potential PET-OMAD; the learned potential PET-MAD", "settings": {"functional": "r2SCAN"}, "run_in": "r²SCAN", "by_quantity": ["band gap: r²SCAN+rVV10's gap plus its shift to 300 K, by r²SCAN's harmonic phonons, and in part a learned potential's expansion of a structure that it relaxed and DFT didn't", "slope of the gap with temperature, zero-point shift of the gap: r²SCAN's harmonic phonons, and in part a learned potential's expansion of a structure that it relaxed and DFT didn't"], "in_general": "Second-order perturbation theory (Allen, Heine and Cardona, non-adiabatic) shifts the ground state's band edges by PBEsol's or r²SCAN's harmonic phonons, corrected for long polar waves. Thermal expansion comes from a learned potential, which relaxes the crystal itself, and its effect from the ground state's method. Anharmonicity, spin–orbit coupling and excitons are omitted. PBE's zero-point shifts mostly lie within 25% of measured ones (Miglio and others, 2020), and slopes are usually too gentle. A run that names no functional takes r²SCAN where the tool allows that for the crystal, and otherwise PBEsol. In our tests on 15 crystals, r²SCAN's zero-point shifts were 40% over measured ones at the median. PBEsol's shifts are ABINIT's or Quantum ESPRESSO 7.5's, with our own pseudopotentials. r²SCAN's are VASP's, from displaced supercells. Our scripts join the sums and work out α, the expansion, supercells' force constants and, outside ABINIT, the longest waves."}, "caution": "Some of these results are doubtful; see the notes after them.", "values": {"zero-point_shift_of_the_gap_with_r²SCAN's_phonons_in_meV": -11, "shift_of_the_gap_at_300_K_from_the_static_crystal's_with_r²SCAN's_phonons_in_meV": 60, "change_of_the_gap_with_temperature_near_300_K_with_r²SCAN's_phonons_in_meV/K": 0.255, "change_of_the_gap_with_temperature_near_300_K_at_a_fixed_lattice_with_r²SCAN's_phonons_in_meV/K": 0.004, "zero-point_shift_of_the_gap_at_a_fixed_lattice_with_r²SCAN's_phonons_in_meV": -31, "shift_of_the_gap_at_300_K_at_a_fixed_lattice_with_r²SCAN's_phonons_in_meV": -24, "band_gap_at_300_K_with_r²SCAN's_phonons_in_eV": 0.65, "Fröhlich_coupling_α_of_the_more_strongly_coupled_carrier_with_r²SCAN's_phonons": 0.6}, "structure": {"cell": {"a": 5.941}, "sites": [["Pb", "4a", 0, 0, 0], ["S", "4b", 0.5, 0.5, 0.5]], "relaxed_in": "r²SCAN+rVV10", "starting_structure": "a measured one from the Crystallography Open Database"}, "notes_on_the_results": {"notes": ["The gap with temperature, by the non-adiabatic theory of Allen, Heine and Cardona in VASP, with r²SCAN's electrons and harmonic phonons in the ground state's own cell. Between the ground state's band edges this calculation has a gap of 0.64 eV.", "At a fixed lattice, zero-point motion moves the valence edge (at L) by +11 meV and the conduction edge (at L) by −20, and so the gap by −31. At 300 K these are −4, −29 and −24 meV.", "For comparison, the long-range field of polar phonons alone would bind a hole by 15 meV (α = 0.54, with ⟨√m⟩² = 0.15 electron masses), and an electron by 16 meV (α = 0.59, with ⟨√m⟩² = 0.17 electron masses). That is Fröhlich's αħω, with ε∞ = 14.4, ε₀ = 169.0 and a mean polar phonon of 28 meV. The Born charges and ε∞ are by perturbation theory in our DFT code, with r²SCAN.", "The phonons' mean energy is 14 meV. The atoms' root mean square displacements along one axis at 0 and 300 K are, in pm: S 5.9 and 10.8; Pb 3.9 and 11.7.", "The thermal expansion is by the quasi-harmonic approximation to first order, in the learned potential PET-OMAD, on a structure that the potential relaxed and DFT didn't. Put on the ground state's own cell, it changes the volume by +0.53% at 0 K and +2.29% at 300 K. In r²SCAN+rVV10 that moves the gap by +20 and +84 meV, with a slope of +0.251 meV/K near 300 K. Such potentials' expansions are typically 10 to 20% off measurement. A check by a second learned potential gave no usable result.", "In all, the gap lies −11 meV from the static crystal's at 0 K, and +60 meV at 300 K. Near 300 K it changes by +0.255 meV/K: +0.004 by vibrations and +0.251 by expansion. With r²SCAN+rVV10's static gap of 0.59 eV, that leaves 0.65 eV at 300 K.", "The phonons were calculated in one supercell, of 128 atoms and with one wave vector for its electrons, and interpolated to a mesh of 28×28×28, with a correction for longer polar waves. Halving that mesh moves the shifts at 0 and 300 K by 16 and 7 meV, and the slope by 0.04 meV/K, so they are rough. Spin–orbit coupling is left out, which with Pb can change an edge and its shift.", "In a first supercell, of 54 atoms, a phonon branch came out imaginary or nearly so between the calculated wave vectors, so the run was repeated in one of 128 atoms, whose result this is. The first supercell's shifts at a fixed lattice, at 0 and 300 K, were −30 and −22 meV, with a slope of +0.012 meV/K."], "on_the_method": {"caveats": ["The phonons were calculated in one supercell, of 128 atoms and with one wave vector for its electrons, and interpolated to a mesh of 28×28×28, with a correction for longer polar waves. Halving that mesh moves the shifts at 0 and 300 K by 16 and 7 meV, and the slope by 0.04 meV/K, so they are rough.", "In a first supercell, of 54 atoms, a phonon branch came out imaginary or nearly so between the calculated wave vectors, so the run was repeated in one of 128 atoms, whose result this is.", "Its expansion is a learned potential's. Such potentials' expansions are typically 10 to 20% off measurement."]}}, "run_times": {"this_calculation": ["Our DFT code, r²SCAN single point (2 atoms, 9×9×9 k-mesh): 3 s on 4 vCPUs (Intel Xeon).", "Our DFT code, r²SCAN DFPT permittivity and Born charges with their ground state (2 atoms, 9×9×9 k-mesh, 12×12×12 non-uniform k-mesh for the field's response in a reduced basis): 71 s on 4 vCPUs (Intel Xeon).", "The learned potential PET-OMAD, relaxation, and quasi-harmonic phonons in supercells (2-atom unit cell): 24 s on 4 vCPUs (AMD EPYC).", "Our DFT code, r²SCAN+rVV10 single point, 4 runs (2 atoms, 9×9×9 k-mesh): 2 s each on 4 vCPUs (Intel Xeon), summing to 8 s.", "Our DFT code, r²SCAN+rVV10 single point with band energies, 4 runs (2 atoms, bands at 33 k-points): from 2 s (432 k-points) to 2 s (6×6×6 k-mesh) on 4 vCPUs (Intel Xeon), summing to 8 s.", "The learned potential PET-MAD, relaxation, and quasi-harmonic phonons in supercells (2-atom unit cell): 27 s on 4 vCPUs (AMD EPYC)."]}}